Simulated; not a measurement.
{"formula": "TiNb3Ru4", "space_group": "P4/mmm", "property": "electric field gradients and quadrupole couplings", "method": {"name": "r²SCAN", "program": "dft", "known_error": "In our tests on 74 crystals, none a known magnet or with a U, 83 quadrupole couplings lay typically 10% from the measured ones, but small ones can be far off, and in four salts with nearly degenerate d orbitals Fe's Mössbauer splittings were mostly 1.6 to 3 times too large."}, "notes": ["The gradients are for atoms at rest. Vzz is the tensor's principal value of largest size. A coupling is the size of eQVzz/h, for the isotope's tabulated quadrupole moment Q (Stone, IAEA, INDC(NDS)-0833, 2021). A site's number counts its element's sites in the structure's order.", "The gradients are those of the magnetic state, whose order, uneven filling of the orbitals or slight distortion can give a site a gradient or an asymmetry that the structure's symmetry forbids. Where it makes a site's atoms differ, the largest is given. An NQR line leaves out the hyperfine field of that order, which would split it."], "caution": "Some of these results are doubtful; see the notes after them.", "structure": {"cell": {"a": 3.069, "c": 13.157}, "sites": [["Ti", "1a", 0, 0, 0], ["Nb", "1b", 0, 0, 0.5], ["Nb", "2g", 0, 0, 0.2428], ["Ru", "2h", 0.5, 0.5, 0.1154], ["Ru", "2h", 0.5, 0.5, 0.3596]], "relaxed_in": "r²SCAN", "starting_structure": "a calculated one from the Alexandria database"}, "values": {"sites": {"Ti": {"Vzz_1e21_V_per_m2": -0.29, "asymmetry": 0.0, "isotope": "49Ti", "quadrupole_coupling_size_MHz": 1.73, "highest_NQR_line_MHz": 0.371}, "Nb1": {"Vzz_1e21_V_per_m2": -1.32, "asymmetry": 0.0, "Vzz_axis": "along c", "isotope": "93Nb", "quadrupole_coupling_size_MHz": 10.2, "highest_NQR_line_MHz": 1.7}, "Nb2": {"Vzz_1e21_V_per_m2": 1.56, "asymmetry": 0.0, "Vzz_axis": "along c", "isotope": "93Nb", "quadrupole_coupling_size_MHz": 12.1, "highest_NQR_line_MHz": 2.01}, "Ru1": {"Vzz_1e21_V_per_m2": 1.8, "asymmetry": 0.0, "isotope": "101Ru", "quadrupole_coupling_size_MHz": 20.0, "highest_NQR_line_MHz": 6.0}, "Ru2": {"Vzz_1e21_V_per_m2": -0.81, "asymmetry": 0.0, "isotope": "101Ru", "quadrupole_coupling_size_MHz": 8.96, "highest_NQR_line_MHz": 2.69}}}, "ground_state": {"method": "r²SCAN", "program": "dft", "energy_above_hull_meV_per_atom": 52, "magnetic_order": "antiferromagnetic", "kind_of_order_is_decided_in_this_method": false}, "notes_on_the_results": {"notes": ["At Nb1, a coarser mesh of k-points changes the gradient by 7%.", "By Löwdin's projections, Nb1's d orbitals hold 4.15 electrons, and dxy + dx²−y² − (dxz + dyz)/2 − dz² is −0.02, with z along the axis of Vzz; Nb2's d orbitals hold 4.15 electrons, and dxy + dx²−y² − (dxz + dyz)/2 − dz² is +0.07, with z along the axis of Vzz. These counts move charge from anions to cations, so they compare only between sites with like neighbours, and to about 0.03 electron. A positive imbalance makes Vzz more positive, but uneven p orbitals, which aren't counted, often outweigh it.", "At Ti, Ru1 and Ru2, a coarser mesh of k-points may change the gradient by up to a quarter, or by 0.04 × 10²¹ V/m² where it is small.", "The remaining notes are on the crystal's structure and ground state.", "The magnetic order is undecided, since the lowest states are too close to rank with confidence. DFT often gives a metal weak moments that the real one lacks, so this one's may not be real."]}, "run_times": {"this_property": ["r²SCAN single point with electric field gradients, 2 runs (16 atoms, spin-polarised): 61 s (392 k-points) and 89 s (900 k-points) on 16 vCPUs (AMD EPYC).", "r²SCAN single point (16 atoms, 392 k-points, spin-polarised): 80 s on 16 vCPUs (AMD EPYC).", "Together these used 61 vCPU-minutes."]}}